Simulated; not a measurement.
{"formula": "Fe2Pd6Ga", "space_group": "C2/m", "property": "relaxed structure and formation energy", "method": {"name": "r²SCAN", "program": "dft", "known_error": "On magnetic metals in our tests, it missed measured formation enthalpies by 0.08 eV per atom and volumes by 2% on average. Its competing phases and elements may have used any of our builds. Put on one zero, their energies agreed within 0.13 meV per atom in nine of ten, but about one magnetic run in fifty ended in another state."}, "notes": ["A learned potential took the relaxation's first steps, and DFT finished it. No distortion of lower symmetry was looked for, except any that an order of spins or orbitals brings, so the crystal may be unstable against one.", "The hull is built from a list of measured and predicted phases of these elements, in the same method. Most of those were relaxed by a learned potential and then loosely by DFT, which in a few left the potential's cell as it was.", "In our tests the cohesive energies of 22 transition metals missed by 0.4 eV per atom on average, and a compound carries its elements' errors in proportion.", "The states at the Fermi level are averaged over about 0.1 eV.", "A label such as Pd1 counts that element's sites, in the structure's order.", "Our list of phases has no other structure of this formula, so none was compared.", "r²SCAN puts the magnetic metals Cr, Fe and Co too low in energy beside many of their compounds, so one that has been made can seem unstable, most of all where that element is among its competing phases. In our tests, the formation energies of CoSb, Co₂P, Zr₂Co, HfCo₂, FeGe, FeSi and Cr₃Si lay about 0.1 to 0.2 eV per atom above measured ones, but those of Pt's alloys with Cr or Fe (CrPt₃, FePt, FePt₃ and Fe₃Pt) lay about as far below.", "r²SCAN can give a metal moments that are too large, or that the real one lacks, and can choose the wrong order."], "caution": "Some of these results are doubtful; see the notes after them.", "structure": {"cell": {"a": 8.564, "b": 3.96, "c": 8.018, "beta": 108.1}, "sites": [["Fe", "4i", 0.3483, 0, 0.4384], ["Pd", "4i", 0.0228, 0, 0.3426], ["Pd", "4i", 0.3085, 0, 0.7556], ["Pd", "4i", 0.3485, 0, 0.108], ["Ga", "2a", 0, 0, 0]], "relaxed_in": "r²SCAN", "before_relaxation": {"source": "a calculated one from the Alexandria database", "space_group": "C2/m", "cell": {"a": 8.599, "b": 3.964, "c": 8.129, "beta": 107.63}, "sites": [["Fe", "4i", 0.3463, 0, 0.4386], ["Pd", "4i", 0.0197, 0, 0.3434], ["Pd", "4i", 0.3117, 0, 0.7573], ["Pd", "4i", 0.3468, 0, 0.1084], ["Ga", "2a", 0, 0, 0]]}}, "values": {"formation_energy_eV_per_atom": -0.276, "energy_above_hull_meV_per_atom": 46, "cohesive_energy_eV_per_atom": 4.36, "band_gap_eV": 0.0, "states_at_fermi_level_per_eV_per_atom": 0.47, "unenhanced_sommerfeld_coefficient_mJ_per_K2_per_mol_of_atoms": 1.1, "density_g_per_cm3": 10.54, "volume_Å3_per_atom": 14.36, "magnetic_order": "ferromagnetic", "kind_of_order_is_decided_in_this_method": false, "net_moment_μB_per_formula_unit": 7.57, "dimensions_of_bonding": 3, "is_polar": false, "nearest_neighbours_Å": {"Fe–Fe": 2.48, "Fe–Pd": 2.62, "Pd–Ga": 2.66}, "neighbours": {"Fe": "3 Fe (1 at 2.48 and 2 at 2.96 Å) and 9 Pd at 2.62 to 2.73 Å [cuboctahedron]", "Pd1": "5 Fe (3 at 2.65 and 2 at 2.73 Å), 6 Pd at 2.67 to 2.82 Å and 1 Ga at 2.69 Å [cuboctahedron]", "Pd2": "3 Fe (2 at 2.62 and 1 at 2.67 Å), 7 Pd at 2.70 to 2.80 Å and 2 Ga at 2.91 Å [cuboctahedron]", "Pd3": "1 Fe at 2.65 Å, 3 Ga (2 at 2.66 and 1 at 2.84 Å) and 8 Pd (1 at 2.74, 3 at 2.80 and 4 at 2.82 Å) [cuboctahedron]", "Ga": "12 Pd at 2.66 to 2.91 Å [cuboctahedron]"}, "shortest_distances_of_other_pairs_Å": {"Fe–Ga": 3.84, "Ga–Ga": 3.96}, "lowest_mixture_of_other_formulas": [{"formula": "FePd2", "space_group": "I4/mmm", "share_of_atoms": 0.667, "formation_energy_eV_per_atom": -0.161, "structure_is_from": "Alexandria"}, {"formula": "Pd2Ga", "space_group": "Pnma", "share_of_atoms": 0.333, "formation_energy_eV_per_atom": -0.645, "structure_is_from": "the Materials Project"}], "energy_above_that_mixture_meV_per_atom": 46}, "notes_on_the_results": {"notes": ["The formation energy is relative to ferromagnetic bcc Fe, fcc Pd (ferromagnetic in r²SCAN, unlike the real metal; the moments lower that metal by about 10 meV per Pd atom) and α-Ga.", "The magnetic order is undecided, since the lowest states are too close to rank with confidence."]}, "run_times": {"relaxation_and_ground_state": ["The learned potential PET-OMat, first guess at the structure, which DFT may not use (9 atoms): 8 s on 4 vCPUs (AMD EPYC).", "r²SCAN single point, 4 runs (9 atoms): from 18 s (240 k-points, light settings) to 48 s (240 k-points, spin-polarised, light settings) on 4 vCPUs (Intel Xeon), summing to 2.0 min.", "r²SCAN single point, 16 runs (spin-polarised): from 6 s (9 atoms, 320 k-points, light settings) to 1.9 min (36 atoms, 96 k-points, light settings) on 16 vCPUs, summing to 12 min.", "r²SCAN relaxation, 2 runs (spin-polarised, 6 steps): 27 s (9 atoms, 300 k-points) and 81 s (18 atoms, 160 k-points) on 16 vCPUs (Intel Xeon).", "r²SCAN single point with band energies, 2 runs (9 atoms, 810 k-points, bands at 274 k-points, spin-polarised): 51 to 56 s each on 16 vCPUs (Intel Xeon).", "Together these used 4.2 vCPU-hours."]}}